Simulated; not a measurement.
{"formula": "Ag4AuF", "space_group": "P4/mmm", "property": "plasma frequency and Fermi velocity", "method": {"name": "r²SCAN", "program": "The DFT code and BoltzTraP2 26.3.1", "known_error": "In our tests on 28 metals, its plasma frequencies missed the measured ones by 13% in the median and were mostly too high, most of all in the magnets Fe and FeSn, at 1.7 and 2.6 times the measured."}, "notes": ["BoltzTraP2 interpolated the bands from 513 irreducible k-points. The sums over the Fermi surface are at 300 K, without spin–orbit coupling. The plasma frequency is Drude's, unscreened. All electrons are taken to have one mean free path λ, which isn't calculated. Correlations that make electrons heavier are left out."], "structure": {"cell": {"a": 2.887, "c": 11.479}, "sites": [["Ag", "2g", 0, 0, 0.3597], ["Ag", "2h", 0.5, 0.5, 0.1821], ["Au", "1a", 0, 0, 0], ["F", "1d", 0.5, 0.5, 0.5]], "relaxed_in": "r²SCAN", "starting_structure": "a calculated one from the Alexandria database"}, "values": {"plasma_frequency_eV": 6.23, "rms_fermi_velocity_1e5_m_per_s": 10.9, "resistivity_times_mean_free_path_1e-16_ohm_m2": 14.6, "lowest_plasma_frequency_eV": 2.79, "highest_plasma_frequency_eV": 7.37, "resistivity_times_mean_free_path_along_best_axis_1e-16_ohm_m2": 10.6, "resistivity_times_mean_free_path_along_worst_axis_1e-16_ohm_m2": 62.7}, "ground_state": {"method": "r²SCAN", "program": "dft", "energy_above_hull_meV_per_atom": 28, "magnetic_order": "none"}, "notes_on_the_results": {"notes": ["The plasma frequency is 7.37 eV in the ab plane and 2.79 along c, with a root mean square of 6.23. On their own k-mesh, these sums have 0.20 states per eV and atom at the Fermi level.", "The resistivity times λ is 10.6 × 10⁻¹⁶ Ω m² in the ab plane and 62.7 along c, with a harmonic mean of 14.6."]}, "run_times": {"this_property": ["r²SCAN single point with band energies, 4 runs (6 atoms, 484 k-points): from 11 s (bands at 90 k-points) to 23 s (bands at 320 k-points) on 4 vCPUs (AMD EPYC), summing to 73 s.", "r²SCAN single point with band energies (6 atoms, 484 k-points, bands at 513 k-points): 8 s on 16 vCPUs (AMD EPYC).", "BoltzTraP2, band interpolation and Boltzmann transport, 3 runs (6 atoms, 4 bands): from 9 s (90 irreducible k-points) to 12 s (513 irreducible k-points) on 4 vCPUs (AMD EPYC), summing to 31 s.", "Together these used 9.1 vCPU-minutes."]}}